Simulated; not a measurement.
{"series": "on α-cristobalite SiO₂(101) with 4.9 single silanols per nm²: first a precursor of Si binds at O–H and loses OMe as MeOH; and in this step O₃ enters the grafted atom's bond to Me", "what_changes": "the rest of the precursor", "about": "These values are gathered from the members' own records, and the series may have further members that aren't given here. A pair of members is compared in the methods that have both. The methods disagree on it if two put it in opposite orders, each by more than any stated margin, and it's otherwise too close to tell if one is within that margin. Signs are counted likewise. A percentage is null where the mean size is within the margin. Agreement between methods doesn't show that they're right.", "quantities": [{"quantity": "the barrier from the lowest earlier minimum on the surface to the saddle, in eV", "methods_and_checks": ["Plane-wave PAW DFT on slabs in the DFT code, with no zero-point terms. A learned potential proposed the structures, r²SCAN+rVV10 converged them, and any other method is a single point on those. This sort of step hasn't been checked against measurements. Where 17 of our saddles' energies from the gas were set against experiments, mostly for small molecules on silicon and metals, r²SCAN+rVV10 was off by 0.38 eV on average (70% of their mean size), and too low in 16. On the same structures the error was 0.30 eV (55%) in rev-vdW-DF2, 0.28 eV (51%) in RPBE. RPBE has no dispersion term, so can put a state that dispersion binds, as it does a large adsorbed molecule, far too high. The methods' agreement is therefore also counted without it. A value “on a cluster” is a hybrid's on the slab, corrected to the named method on a cluster that is cut from it, and so isn't independent of that hybrid's."], "members": [{"member": "SiMe(OMe)₃", "note": "Its own record lists a doubt.", "r²SCAN+rVV10": 0.9, "HSE06-D3(BJ)": 1.32, "rev-vdW-DF2": 1.0, "RPBE": 1.34}, {"member": "SiMe₂(OMe)₂", "note": "Its own record lists a doubt.", "r²SCAN+rVV10": 0.98, "HSE06-D3(BJ)": 1.28, "rev-vdW-DF2": 1.02, "RPBE": 1.14, "ωB97M-V": 1.39}], "agreement": {"margin": 0.03, "all methods but RPBE": {"on_each_member's_sign": {"agree": 2, "disagree": 0}, "on_each_pair's_order": {"agree": 0, "disagree": 1}}, "all methods": {"on_each_member's_sign": {"agree": 2, "disagree": 0}, "on_each_pair's_order": {"agree": 0, "disagree": 1}}, "HSE06-D3(BJ) against r²SCAN+rVV10": {"on_each_member's_sign": {"agree": 2, "disagree": 0}, "on_each_pair's_order": {"agree": 0, "disagree": 1}, "mean_difference": 0.36, "mean_absolute_difference_as_percent_of_the_mean_size": 38.3, "mean_absolute_difference_in_changes_between_members_as_percent_of_their_mean_size": 150.0}, "rev-vdW-DF2 against r²SCAN+rVV10": {"on_each_member's_sign": {"agree": 2, "disagree": 0}, "on_each_pair's_order": {"agree": 0, "disagree": 0, "too_close_to_tell": 1}, "mean_difference": 0.07, "mean_absolute_difference_as_percent_of_the_mean_size": 7.4, "mean_absolute_difference_in_changes_between_members_as_percent_of_their_mean_size": 75.0}, "RPBE against r²SCAN+rVV10": {"on_each_member's_sign": {"agree": 2, "disagree": 0}, "on_each_pair's_order": {"agree": 0, "disagree": 1}, "mean_difference": 0.3, "mean_absolute_difference_as_percent_of_the_mean_size": 31.9, "mean_absolute_difference_in_changes_between_members_as_percent_of_their_mean_size": 350.0}}}, {"quantity": "the largest rise on the whole way from the reactants to the products, any desorption included, in eV", "methods_and_checks": ["Plane-wave PAW DFT on slabs in the DFT code, with no zero-point terms. A learned potential proposed the structures, r²SCAN+rVV10 converged them, and any other method is a single point on those. This sort of step hasn't been checked against measurements. Where 17 of our saddles' energies from the gas were set against experiments, mostly for small molecules on silicon and metals, r²SCAN+rVV10 was off by 0.38 eV on average (70% of their mean size), and too low in 16. On the same structures the error was 0.30 eV (55%) in rev-vdW-DF2, 0.28 eV (51%) in RPBE. RPBE has no dispersion term, so can put a state that dispersion binds, as it does a large adsorbed molecule, far too high. The methods' agreement is therefore also counted without it. A value “on a cluster” is a hybrid's on the slab, corrected to the named method on a cluster that is cut from it, and so isn't independent of that hybrid's."], "members": [{"member": "SiMe(OMe)₃", "note": "Its own record lists a doubt.", "r²SCAN+rVV10": 0.9, "HSE06-D3(BJ)": 1.32, "rev-vdW-DF2": 1.0, "RPBE": 1.39}, {"member": "SiMe₂(OMe)₂", "note": "Its own record lists a doubt.", "r²SCAN+rVV10": 0.98, "HSE06-D3(BJ)": 1.28, "rev-vdW-DF2": 1.02, "RPBE": 1.23, "ωB97M-V": 1.39}], "agreement": {"margin": 0.03, "all methods but RPBE": {"on_each_member's_sign": {"agree": 2, "disagree": 0}, "on_each_pair's_order": {"agree": 0, "disagree": 1}}, "all methods": {"on_each_member's_sign": {"agree": 2, "disagree": 0}, "on_each_pair's_order": {"agree": 0, "disagree": 1}}, "HSE06-D3(BJ) against r²SCAN+rVV10": {"on_each_member's_sign": {"agree": 2, "disagree": 0}, "on_each_pair's_order": {"agree": 0, "disagree": 1}, "mean_difference": 0.36, "mean_absolute_difference_as_percent_of_the_mean_size": 38.3, "mean_absolute_difference_in_changes_between_members_as_percent_of_their_mean_size": 150.0}, "rev-vdW-DF2 against r²SCAN+rVV10": {"on_each_member's_sign": {"agree": 2, "disagree": 0}, "on_each_pair's_order": {"agree": 0, "disagree": 0, "too_close_to_tell": 1}, "mean_difference": 0.07, "mean_absolute_difference_as_percent_of_the_mean_size": 7.4, "mean_absolute_difference_in_changes_between_members_as_percent_of_their_mean_size": 75.0}, "RPBE against r²SCAN+rVV10": {"on_each_member's_sign": {"agree": 2, "disagree": 0}, "on_each_pair's_order": {"agree": 0, "disagree": 1}, "mean_difference": 0.37, "mean_absolute_difference_as_percent_of_the_mean_size": 39.4, "mean_absolute_difference_in_changes_between_members_as_percent_of_their_mean_size": 300.0}}}, {"quantity": "the saddle's energy from the gas, in eV", "methods_and_checks": ["Plane-wave PAW DFT on slabs in the DFT code, with no zero-point terms. A learned potential proposed the structures, r²SCAN+rVV10 converged them, and any other method is a single point on those. This sort of step hasn't been checked against measurements. Where 17 of our saddles' energies from the gas were set against experiments, mostly for small molecules on silicon and metals, r²SCAN+rVV10 was off by 0.38 eV on average (70% of their mean size), and too low in 16. On the same structures the error was 0.30 eV (55%) in rev-vdW-DF2, 0.28 eV (51%) in RPBE. RPBE has no dispersion term, so can put a state that dispersion binds, as it does a large adsorbed molecule, far too high. The methods' agreement is therefore also counted without it. A value “on a cluster” is a hybrid's on the slab, corrected to the named method on a cluster that is cut from it, and so isn't independent of that hybrid's."], "members": [{"member": "SiMe(OMe)₃", "note": "Its own record lists a doubt.", "r²SCAN+rVV10": 0.59, "HSE06-D3(BJ)": 1.1, "rev-vdW-DF2": 0.75, "RPBE": 1.39}, {"member": "SiMe₂(OMe)₂", "note": "Its own record lists a doubt.", "r²SCAN+rVV10": 0.65, "HSE06-D3(BJ)": 1.05, "rev-vdW-DF2": 0.75, "RPBE": 1.23, "ωB97M-V": 1.12}], "agreement": {"margin": 0.03, "all methods but RPBE": {"on_each_member's_sign": {"agree": 2, "disagree": 0}, "on_each_pair's_order": {"agree": 0, "disagree": 1}}, "all methods": {"on_each_member's_sign": {"agree": 2, "disagree": 0}, "on_each_pair's_order": {"agree": 0, "disagree": 1}}, "HSE06-D3(BJ) against r²SCAN+rVV10": {"on_each_member's_sign": {"agree": 2, "disagree": 0}, "on_each_pair's_order": {"agree": 0, "disagree": 1}, "mean_difference": 0.455, "mean_absolute_difference_as_percent_of_the_mean_size": 73.4, "mean_absolute_difference_in_changes_between_members_as_percent_of_their_mean_size": 183.3}, "rev-vdW-DF2 against r²SCAN+rVV10": {"on_each_member's_sign": {"agree": 2, "disagree": 0}, "on_each_pair's_order": {"agree": 0, "disagree": 0, "too_close_to_tell": 1}, "mean_difference": 0.13, "mean_absolute_difference_as_percent_of_the_mean_size": 21.0, "mean_absolute_difference_in_changes_between_members_as_percent_of_their_mean_size": 100.0}, "RPBE against r²SCAN+rVV10": {"on_each_member's_sign": {"agree": 2, "disagree": 0}, "on_each_pair's_order": {"agree": 0, "disagree": 1}, "mean_difference": 0.69, "mean_absolute_difference_as_percent_of_the_mean_size": 111.3, "mean_absolute_difference_in_changes_between_members_as_percent_of_their_mean_size": 366.7}}}, {"quantity": "the adsorption energy, in eV", "methods_and_checks": ["Plane-wave PAW DFT on slabs in the DFT code, with no zero-point terms. A learned potential proposed the structures, r²SCAN+rVV10 converged them, and any other method is a single point on those. This sort of step hasn't been checked against measurements. Where 17 of our saddles' energies from the gas were set against experiments, mostly for small molecules on silicon and metals, r²SCAN+rVV10 was off by 0.38 eV on average (70% of their mean size), and too low in 16. On the same structures the error was 0.30 eV (55%) in rev-vdW-DF2, 0.28 eV (51%) in RPBE. RPBE has no dispersion term, so can put a state that dispersion binds, as it does a large adsorbed molecule, far too high. The methods' agreement is therefore also counted without it. A value “on a cluster” is a hybrid's on the slab, corrected to the named method on a cluster that is cut from it, and so isn't independent of that hybrid's."], "members": [{"member": "SiMe(OMe)₃", "note": "Its own record lists a doubt.", "r²SCAN+rVV10": -0.3, "HSE06-D3(BJ)": -0.22, "rev-vdW-DF2": -0.25, "RPBE": 0.04}, {"member": "SiMe₂(OMe)₂", "note": "Its own record lists a doubt.", "r²SCAN+rVV10": -0.34, "HSE06-D3(BJ)": -0.23, "rev-vdW-DF2": -0.27, "RPBE": 0.09, "ωB97M-V": -0.27}], "agreement": {"margin": 0.03, "all methods but RPBE": {"on_each_member's_sign": {"agree": 2, "disagree": 0}, "on_each_pair's_order": {"agree": 0, "disagree": 0, "too_close_to_tell": 1}}, "all methods": {"on_each_member's_sign": {"agree": 0, "disagree": 2}, "on_each_pair's_order": {"agree": 0, "disagree": 1}}, "HSE06-D3(BJ) against r²SCAN+rVV10": {"on_each_member's_sign": {"agree": 2, "disagree": 0}, "on_each_pair's_order": {"agree": 0, "disagree": 0, "too_close_to_tell": 1}, "mean_difference": 0.095, "mean_absolute_difference_as_percent_of_the_mean_size": 29.7, "mean_absolute_difference_in_changes_between_members_as_percent_of_their_mean_size": 75.0}, "rev-vdW-DF2 against r²SCAN+rVV10": {"on_each_member's_sign": {"agree": 2, "disagree": 0}, "on_each_pair's_order": {"agree": 0, "disagree": 0, "too_close_to_tell": 1}, "mean_difference": 0.06, "mean_absolute_difference_as_percent_of_the_mean_size": 18.8, "mean_absolute_difference_in_changes_between_members_as_percent_of_their_mean_size": 50.0}, "RPBE against r²SCAN+rVV10": {"on_each_member's_sign": {"agree": 0, "disagree": 2}, "on_each_pair's_order": {"agree": 0, "disagree": 1}, "mean_difference": 0.385, "mean_absolute_difference_as_percent_of_the_mean_size": 120.3, "mean_absolute_difference_in_changes_between_members_as_percent_of_their_mean_size": 225.0}}}, {"quantity": "the reaction energy, in eV", "methods_and_checks": ["Plane-wave PAW DFT on slabs in the DFT code, with no zero-point terms. A learned potential proposed the structures, r²SCAN+rVV10 converged them, and any other method is a single point on those. This sort of step hasn't been checked against measurements. Where 17 of our saddles' energies from the gas were set against experiments, mostly for small molecules on silicon and metals, r²SCAN+rVV10 was off by 0.38 eV on average (70% of their mean size), and too low in 16. On the same structures the error was 0.30 eV (55%) in rev-vdW-DF2, 0.28 eV (51%) in RPBE. RPBE has no dispersion term, so can put a state that dispersion binds, as it does a large adsorbed molecule, far too high. The methods' agreement is therefore also counted without it. A value “on a cluster” is a hybrid's on the slab, corrected to the named method on a cluster that is cut from it, and so isn't independent of that hybrid's."], "members": [{"member": "SiMe(OMe)₃", "note": "Its own record lists a doubt.", "r²SCAN+rVV10": -2.85, "HSE06-D3(BJ)": -2.74, "rev-vdW-DF2": -2.53, "RPBE": -1.84}, {"member": "SiMe₂(OMe)₂", "note": "Its own record lists a doubt.", "r²SCAN+rVV10": -3.06, "HSE06-D3(BJ)": -2.99, "rev-vdW-DF2": -2.73, "RPBE": -2.11, "ωB97M-V": -3.29}], "agreement": {"margin": 0.03, "all methods but RPBE": {"on_each_member's_sign": {"agree": 2, "disagree": 0}, "on_each_pair's_order": {"agree": 1, "disagree": 0}}, "all methods": {"on_each_member's_sign": {"agree": 2, "disagree": 0}, "on_each_pair's_order": {"agree": 1, "disagree": 0}}, "HSE06-D3(BJ) against r²SCAN+rVV10": {"on_each_member's_sign": {"agree": 2, "disagree": 0}, "on_each_pair's_order": {"agree": 1, "disagree": 0}, "mean_difference": 0.09, "mean_absolute_difference_as_percent_of_the_mean_size": 3.0, "mean_absolute_difference_in_changes_between_members_as_percent_of_their_mean_size": 19.0}, "rev-vdW-DF2 against r²SCAN+rVV10": {"on_each_member's_sign": {"agree": 2, "disagree": 0}, "on_each_pair's_order": {"agree": 1, "disagree": 0}, "mean_difference": 0.325, "mean_absolute_difference_as_percent_of_the_mean_size": 11.0, "mean_absolute_difference_in_changes_between_members_as_percent_of_their_mean_size": 4.8}, "RPBE against r²SCAN+rVV10": {"on_each_member's_sign": {"agree": 2, "disagree": 0}, "on_each_pair's_order": {"agree": 1, "disagree": 0}, "mean_difference": 0.98, "mean_absolute_difference_as_percent_of_the_mean_size": 33.2, "mean_absolute_difference_in_changes_between_members_as_percent_of_their_mean_size": 28.6}}}]}